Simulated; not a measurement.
{"material": "amorphous La₀.₈Sn₀.₂O₁.₆ on GaN", "family": "amorphous insulators on GaN and silicon carbide", "design": {"channel": "GaN", "host": "La", "guest": "Sn", "share": 0.2, "nitrogen": 0}, "what": "one periodic stack of amorphous La₀.₈Sn₀.₂O₁.₆ and GaN(0001), with two interfaces", "formula": "Ga120La32Sn8H18N120O73", "method": "Quenched from the melt with the learned potential PET-MAD, and partly relaxed in r²SCAN with the channel's inner planes held. The barriers use this stack's line-up, HSE06 edges for the channel, and dielectric-dependent PBE0 edges for the vibrating glass. The channel is two mirrored halves, whose backs are capped with hydrogen and face each other across a gap.", "check_against_measurements": {"summary": "Barriers for holes were compared with 18 photoemission values from three groups, mostly of simple oxides on GaN. A change of insulator within one group's values was 0.63 eV off, against 1.03 eV for predicting no change, but among the metal oxides alone it was hardly better than predicting no change. Barriers for electrons failed the same check (1.6 eV off, no better than no change), and oxynitrides, the interface's own dipole and the other properties are unchecked.", "properties": {"barrier for holes": {"bar": "missed, with an error in a change of 0.63 eV, where 0.5 was allowed and predicting no change gives 1.03", "least_change_taken_as_resolved": "0.65 eV"}}, "failed": {"barrier for electrons": "an error in a change of 1.63 eV, against a bar of 0.50 and 1.60 for predicting no change"}}, "known_limit": "Against 12 measured cases on GaN and SiC, ten of this method's conduction edges were within about 0.8 eV, as often high as low. MgO's was about 3 eV too low, and that of an oxide of Al and Ti 1.5 eV too high. So a change in the barrier for electrons between insulators was no better than predicting none.", "caveats": ["By our own rule, a cell is partly crystallised if its cations' strongest Bragg peak is over half a perfect crystal's. Glassy ones have 0.15 to 0.4 of it, and some lie between.", "The hybrid's gaps of these glasses can miss those of real films by about 2 eV either way. Silica's is 9.9 eV against a measured 8.9 (Afanas'ev and Stesmans, 2000), and MgO's barriers on GaN are 2.3 eV for holes and 0.1 for electrons, against a measured 1.2 and 2.8 (Supardan and colleagues, 2019)."], "against_photoemission": "This very pair wasn't compared. In the check's La₂O₃ on GaN, the barrier for holes is 0.97 eV below one group's measured value. This design may miss by another amount.", "quench_ps": 13.8, "partly_crystallised": false, "strongest_bragg_peak_of_the_cations": 0.272, "barriers_ev": {"electrons": 0.908, "holes": 0.844}, "r2scan_gap_at_one_k_point_ev": 1.655, "largest_force_left_ev_angstrom": 1.187, "structure_from_learned_potential": {"lattice_angstrom": [[9.567, 5.524, 0.0], [-9.567, 5.524, 0.0], [0.0, 0.0, 48.229]], "sites_fractional": [["Ga", 0.0004, 0.4898, 0.5812], ["Ga", 0.163, 0.827, 0.5845], ["Ga", 0.0007, 0.9932, 0.5833], ["Ga", 0.1753, 0.3387, 0.5836], ["Ga", 0.3321, 0.665, 0.572], ["Ga", 0.3337, 0.1658, 0.5847], ["Ga", 0.5034, 0.4994, 0.5731], ["Ga", 0.6584, 0.8245, 0.5828], ["Ga", 0.4942, 0.993, 0.585], ["Ga", 0.6711, 0.3304, 0.5836], ["Ga", 0.8353, 0.6631, 0.5813], ["Ga", 0.8364, 0.1604, 0.5839], ["N", 0.1643, 0.6629, 0.5678], ["N", 0.3308, 0.997, 0.5702], ["N", 0.1678, 0.1667, 0.5702], ["N", 0.3372, 0.5002, 0.5658], ["N", 0.4994, 0.833, 0.5676], ["N", 0.5018, 0.3306, 0.569], ["N", 0.6691, 0.6662, 0.5671], ["N", 0.8296, 0.9902, 0.5699], ["N", 0.6655, 0.1598, 0.5703], ["N", 0.8346, 0.4948, 0.5684], ["N", 0.0012, 0.8285, 0.568], ["N", 0.0029, 0.3245, 0.5683], ["Ga", 0.1632, 0.6669, 0.527], ["Ga", 0.3328, 0.9992, 0.5294], ["Ga", 0.1666, 0.1662, 0.5292], ["Ga", 0.3317, 0.4976, 0.5253], ["Ga", 0.503, 0.8368, 0.527], ["Ga", 0.5002, 0.3296, 0.5275], ["Ga", 0.6696, 0.6693, 0.5267], ["Ga", 0.8339, 0.9996, 0.529], ["Ga", 0.667, 0.1655, 0.5293], ["Ga", 0.833, 0.4989, 0.5282], ["Ga", 0.0007, 0.8334, 0.5282], ["Ga", 0.9999, 0.3313, 0.5283], ["N", 0.0, 0.5, 0.5146], ["N", 0.1667, 0.8333, 0.5146], ["N", 0.0, 0.0, 0.5146], ["N", 0.1667, 0.3333, 0.5146], ["N", 0.3333, 0.6667, 0.5146], ["N", 0.3333, 0.1667, 0.5146], ["N", 0.5, 0.5, 0.5146], ["N", 0.6667, 0.8333, 0.5146], ["N", 0.5, 0.0, 0.5146], ["N", 0.6667, 0.3333, 0.5146], ["N", 0.8333, 0.6667, 0.5146], ["N", 0.8333, 0.1667, 0.5146], ["Ga", 0.0, 0.5, 0.4741], ["Ga", 0.1667, 0.8333, 0.4741], ["Ga", 0.0, 0.0, 0.4741], ["Ga", 0.1667, 0.3333, 0.4741], ["Ga", 0.3333, 0.6667, 0.4741], ["Ga", 0.3333, 0.1667, 0.4741], ["Ga", 0.5, 0.5, 0.4741], ["Ga", 0.6667, 0.8333, 0.4741], ["Ga", 0.5, 0.0, 0.4741], ["Ga", 0.6667, 0.3333, 0.4741], ["Ga", 0.8333, 0.6667, 0.4741], ["Ga", 0.8333, 0.1667, 0.4741], ["N", 0.1667, 0.6667, 0.4608], ["N", 0.3333, 1.0, 0.4608], ["N", 0.1667, 0.1667, 0.4608], ["N", 0.3333, 0.5, 0.4608], ["N", 0.5, 0.8333, 0.4608], ["N", 0.5, 0.3333, 0.4608], ["N", 0.6667, 0.6667, 0.4608], ["N", 0.8333, 1.0, 0.4608], ["N", 0.6667, 0.1667, 0.4608], ["N", 0.8333, 0.5, 0.4608], ["N", 0.0, 0.8333, 0.4608], ["N", 1.0, 0.3333, 0.4608], ["Ga", 0.1667, 0.6667, 0.4202], ["Ga", 0.3333, 1.0, 0.4202], ["Ga", 0.1667, 0.1667, 0.4202], ["Ga", 0.3333, 0.5, 0.4202], ["Ga", 0.5, 0.8333, 0.4202], ["Ga", 0.5, 0.3333, 0.4202], ["Ga", 0.6667, 0.6667, 0.4202], ["Ga", 0.8333, 1.0, 0.4202], ["Ga", 0.6667, 0.1667, 0.4202], ["Ga", 0.8333, 0.5, 0.4202], ["Ga", 0.0, 0.8333, 0.4202], ["Ga", 1.0, 0.3333, 0.4202], ["N", 0.0, 0.5, 0.4069], ["N", 0.1667, 0.8333, 0.4069], ["N", 0.0, 0.0, 0.4069], ["N", 0.1667, 0.3333, 0.4069], ["N", 0.3333, 0.6667, 0.4069], ["N", 0.3333, 0.1667, 0.4069], ["N", 0.5, 0.5, 0.4069], ["N", 0.6667, 0.8333, 0.4069], ["N", 0.5, 0.0, 0.4069], ["N", 0.6667, 0.3333, 0.4069], ["N", 0.8333, 0.6667, 0.4069], ["N", 0.8333, 0.1667, 0.4069], ["Ga", 0.0, 0.5, 0.3664], ["Ga", 0.1667, 0.8333, 0.3664], ["Ga", 0.0, 0.0, 0.3664], ["Ga", 0.1667, 0.3333, 0.3664], ["Ga", 0.3333, 0.6667, 0.3664], ["Ga", 0.3333, 0.1667, 0.3664], ["Ga", 0.5, 0.5, 0.3664], ["Ga", 0.6667, 0.8333, 0.3664], ["Ga", 0.5, 0.0, 0.3664], ["Ga", 0.6667, 0.3333, 0.3664], ["Ga", 0.8333, 0.6667, 0.3664], ["Ga", 0.8333, 0.1667, 0.3664], ["N", 0.1667, 0.6667, 0.3531], ["N", 0.3333, 1.0, 0.3531], ["N", 0.1667, 0.1667, 0.3531], ["N", 0.3333, 0.5, 0.3531], ["N", 0.5, 0.8333, 0.3531], ["N", 0.5, 0.3333, 0.3531], ["N", 0.6667, 0.6667, 0.3531], ["N", 0.8333, 1.0, 0.3531], ["N", 0.6667, 0.1667, 0.3531], ["N", 0.8333, 0.5, 0.3531], ["N", 0.0, 0.8333, 0.3531], ["N", 1.0, 0.3333, 0.3531], ["H", 0.3333, 1.0, 0.3319], ["H", 0.1667, 0.1667, 0.3319], ["H", 0.3333, 0.5, 0.3319], ["H", 0.5, 0.8333, 0.3319], ["H", 0.6667, 0.6667, 0.3319], ["H", 0.6667, 0.1667, 0.3319], ["H", 0.8333, 0.5, 0.3319], ["H", 0.0, 0.8333, 0.3319], ["H", 1.0, 0.3333, 0.3319], ["Ga", 0.0056, 0.5096, 0.9979], ["Ga", 0.1751, 0.8342, 0.9966], ["Ga", 0.0021, 1.0, 0.9996], ["Ga", 0.1676, 0.3371, 0.0049], ["Ga", 0.3327, 0.6653, 0.9973], ["Ga", 0.3351, 0.169, 0.0006], ["Ga", 0.4988, 0.5011, 0.0039], ["Ga", 0.6697, 0.8326, 0.9959], ["Ga", 0.5078, 0.9974, 0.9991], ["Ga", 0.6672, 0.3388, 0.9986], ["Ga", 0.8379, 0.667, 0.0082], ["Ga", 0.8359, 0.1721, 0.001], ["N", 0.1705, 0.6713, 0.0131], ["N", 0.3385, 0.0018, 0.012], ["N", 0.1665, 0.1651, 0.0144], ["N", 0.3339, 0.504, 0.0153], ["N", 0.5035, 0.8284, 0.0123], ["N", 0.5013, 0.3342, 0.0144], ["N", 0.671, 0.6692, 0.0139], ["N", 0.8344, 0.0008, 0.0123], ["N", 0.6685, 0.1717, 0.0128], ["N", 0.836, 0.4996, 0.0144], ["N", 0.0069, 0.8356, 0.0123], ["N", 0.0006, 0.3412, 0.0141], ["Ga", 0.1675, 0.6673, 0.0529], ["Ga", 0.3343, 0.9997, 0.0528], ["Ga", 0.167, 0.166, 0.0543], ["Ga", 0.3332, 0.5019, 0.0548], ["Ga", 0.5002, 0.8318, 0.0526], ["Ga", 0.5004, 0.3326, 0.0542], ["Ga", 0.6659, 0.6681, 0.0547], ["Ga", 0.8327, 0.9994, 0.0529], ["Ga", 0.6663, 0.1671, 0.0533], ["Ga", 0.8338, 0.4973, 0.0546], ["Ga", 0.0041, 0.8361, 0.0541], ["Ga", 0.9993, 0.3348, 0.0541], ["N", 0.0, 0.5, 0.0671], ["N", 0.1667, 0.8333, 0.0671], ["N", 0.0, 0.0, 0.0671], ["N", 0.1667, 0.3333, 0.0671], ["N", 0.3333, 0.6667, 0.0671], ["N", 0.3333, 0.1667, 0.0671], ["N", 0.5, 0.5, 0.0671], ["N", 0.6667, 0.8333, 0.0671], ["N", 0.5, 0.0, 0.0671], ["N", 0.6667, 0.3333, 0.0671], ["N", 0.8333, 0.6667, 0.0671], ["N", 0.8333, 0.1667, 0.0671], ["Ga", 0.0, 0.5, 0.1077], ["Ga", 0.1667, 0.8333, 0.1077], ["Ga", 0.0, 0.0, 0.1077], ["Ga", 0.1667, 0.3333, 0.1077], ["Ga", 0.3333, 0.6667, 0.1077], ["Ga", 0.3333, 0.1667, 0.1077], ["Ga", 0.5, 0.5, 0.1077], ["Ga", 0.6667, 0.8333, 0.1077], ["Ga", 0.5, 0.0, 0.1077], ["Ga", 0.6667, 0.3333, 0.1077], ["Ga", 0.8333, 0.6667, 0.1077], ["Ga", 0.8333, 0.1667, 0.1077], ["N", 0.1667, 0.6667, 0.121], ["N", 0.3333, 1.0, 0.121], ["N", 0.1667, 0.1667, 0.121], ["N", 0.3333, 0.5, 0.121], ["N", 0.5, 0.8333, 0.121], ["N", 0.5, 0.3333, 0.121], ["N", 0.6667, 0.6667, 0.121], ["N", 0.8333, 1.0, 0.121], ["N", 0.6667, 0.1667, 0.121], ["N", 0.8333, 0.5, 0.121], ["N", 0.0, 0.8333, 0.121], ["N", 1.0, 0.3333, 0.121], ["Ga", 0.1667, 0.6667, 0.1616], ["Ga", 0.3333, 1.0, 0.1616], ["Ga", 0.1667, 0.1667, 0.1616], ["Ga", 0.3333, 0.5, 0.1616], ["Ga", 0.5, 0.8333, 0.1616], ["Ga", 0.5, 0.3333, 0.1616], ["Ga", 0.6667, 0.6667, 0.1616], ["Ga", 0.8333, 1.0, 0.1616], ["Ga", 0.6667, 0.1667, 0.1616], ["Ga", 0.8333, 0.5, 0.1616], ["Ga", 0.0, 0.8333, 0.1616], ["Ga", 1.0, 0.3333, 0.1616], ["N", 0.0, 0.5, 0.1748], ["N", 0.1667, 0.8333, 0.1748], ["N", 0.0, 0.0, 0.1748], ["N", 0.1667, 0.3333, 0.1748], ["N", 0.3333, 0.6667, 0.1748], ["N", 0.3333, 0.1667, 0.1748], ["N", 0.5, 0.5, 0.1748], ["N", 0.6667, 0.8333, 0.1748], ["N", 0.5, 0.0, 0.1748], ["N", 0.6667, 0.3333, 0.1748], ["N", 0.8333, 0.6667, 0.1748], ["N", 0.8333, 0.1667, 0.1748], ["Ga", 0.0, 0.5, 0.2154], ["Ga", 0.1667, 0.8333, 0.2154], ["Ga", 0.0, 0.0, 0.2154], ["Ga", 0.1667, 0.3333, 0.2154], ["Ga", 0.3333, 0.6667, 0.2154], ["Ga", 0.3333, 0.1667, 0.2154], ["Ga", 0.5, 0.5, 0.2154], ["Ga", 0.6667, 0.8333, 0.2154], ["Ga", 0.5, 0.0, 0.2154], ["Ga", 0.6667, 0.3333, 0.2154], ["Ga", 0.8333, 0.6667, 0.2154], ["Ga", 0.8333, 0.1667, 0.2154], ["N", 0.1667, 0.6667, 0.2287], ["N", 0.3333, 1.0, 0.2287], ["N", 0.1667, 0.1667, 0.2287], ["N", 0.3333, 0.5, 0.2287], ["N", 0.5, 0.8333, 0.2287], ["N", 0.5, 0.3333, 0.2287], ["N", 0.6667, 0.6667, 0.2287], ["N", 0.8333, 1.0, 0.2287], ["N", 0.6667, 0.1667, 0.2287], ["N", 0.8333, 0.5, 0.2287], ["N", 0.0, 0.8333, 0.2287], ["N", 1.0, 0.3333, 0.2287], ["H", 0.3333, 1.0, 0.2498], ["H", 0.1667, 0.1667, 0.2498], ["H", 0.3333, 0.5, 0.2498], ["H", 0.5, 0.8333, 0.2498], ["H", 0.6667, 0.6667, 0.2498], ["H", 0.6667, 0.1667, 0.2498], ["H", 0.8333, 0.5, 0.2498], ["H", 0.0, 0.8333, 0.2498], ["H", 1.0, 0.3333, 0.2498], ["O", 0.8564, 0.3555, 0.6661], ["O", 0.7746, 0.082, 0.6884], ["La", 0.1096, 0.0317, 0.8301], ["La", 0.6601, 0.1399, 0.6475], ["O", 0.6358, 0.6969, 0.7381], ["La", 0.6885, 0.586, 0.9377], ["O", 0.1687, 0.332, 0.9668], ["O", 0.7536, 0.7615, 0.9028], ["O", 0.923, 0.1054, 0.8407], ["O", 0.5829, 0.2882, 0.7807], ["O", 0.8161, 0.864, 0.6946], ["La", 0.5314, 0.3923, 0.6488], ["O", 0.2054, 0.4475, 0.7969], ["O", 0.6061, 0.7695, 0.6192], ["O", 0.3513, 0.1855, 0.6223], ["O", 0.3533, 0.0761, 0.8157], ["O", 0.0022, 0.964, 0.6204], ["O", 0.737, 0.5881, 0.6713], ["O", 0.4845, 0.4077, 0.9161], ["La", 0.0366, 0.2582, 0.8788], ["O", 0.4119, 0.5219, 0.8704], ["O", 0.4971, 0.5582, 0.8122], ["O", 0.1024, 0.0516, 0.8781], ["O", 0.4864, 0.2063, 0.6808], ["O", 0.0986, 0.755, 0.9036], ["La", 0.6198, 0.9061, 0.7218], ["O", 0.0926, 0.7861, 0.8418], ["La", 0.1865, 0.6852, 0.7074], ["La", 0.8264, 0.6643, 0.7137], ["La", 0.6245, 0.1882, 0.8643], ["O", 0.1958, 0.8452, 0.9587], ["O", 0.7952, 0.6641, 0.8283], ["O", 0.2375, 0.2883, 0.8402], ["La", 0.4158, 0.3089, 0.8032], ["Sn", 0.9524, 0.0724, 0.6984], ["O", 0.5242, 0.8535, 0.7684], ["O", 0.9274, 0.5047, 0.8123], ["O", 0.8086, 0.6481, 0.6184], ["La", 0.5101, 0.0556, 0.7833], ["La", 0.6321, 0.9173, 0.9216], ["O", 0.5437, 0.348, 0.8511], ["O", 0.8444, 0.1515, 0.622], ["Sn", 0.7098, 0.9589, 0.8344], ["La", 0.6912, 0.7275, 0.7868], ["O", 0.1481, 0.801, 0.6219], ["La", 0.8045, 0.4281, 0.7671], ["La", 0.6436, 0.5872, 0.8638], ["O", 0.0668, 0.7855, 0.6844], ["O", 0.7817, 0.5096, 0.9005], ["La", 0.8239, 0.3503, 0.9295], ["Sn", 0.9731, 0.7076, 0.8064], ["La", 0.9587, 0.3095, 0.8141], ["Sn", 0.3409, 0.3565, 0.9457], ["Sn", 0.1752, 0.6713, 0.9351], ["Sn", 0.4926, 0.2237, 0.723], ["La", 0.7996, 0.8181, 0.6454], ["La", 0.2921, 0.6781, 0.7814], ["La", 0.3473, 0.2596, 0.879], ["O", 0.3694, 0.3136, 0.7323], ["La", 0.4057, 0.0418, 0.9337], ["O", 0.9943, 0.5484, 0.9614], ["La", 0.9764, 0.5601, 0.8704], ["O", 0.8634, 0.1969, 0.9632], ["O", 0.5355, 0.9906, 0.9623], ["O", 0.2734, 0.5559, 0.7381], ["O", 0.9659, 0.55, 0.725], ["O", 0.5952, 0.9539, 0.8684], ["O", 0.3513, 0.7142, 0.8289], ["O", 0.6274, 0.1395, 0.7338], ["O", 0.3011, 0.6384, 0.9605], ["O", 0.0173, 0.4764, 0.6178], ["O", 0.4829, 0.9585, 0.6224], ["La", 0.1957, 0.9956, 0.6495], ["O", 0.6936, 0.1262, 0.8188], ["O", 0.1399, 0.7688, 0.779], ["O", 0.8913, 0.0816, 0.9133], ["O", 0.4432, 0.7725, 0.6922], ["O", 0.3551, 0.0443, 0.7426], ["O", 0.6928, 0.8102, 0.9593], ["O", 0.9661, 0.8871, 0.7962], ["O", 0.3661, 0.8154, 0.913], ["O", 0.0435, 0.286, 0.705], ["O", 0.6641, 0.3257, 0.6214], ["O", 0.9329, 0.302, 0.7661], ["Sn", 0.3126, 0.5137, 0.8353], ["O", 0.8362, 0.6466, 0.7697], ["La", 0.1324, 0.973, 0.7583], ["La", 0.4434, 0.5351, 0.7134], ["O", 0.187, 0.1662, 0.7841], ["O", 0.1666, 0.5717, 0.6683], ["O", 0.6694, 0.4136, 0.7244], ["O", 0.683, 0.3848, 0.962], ["O", 0.3429, 0.1906, 0.9625], ["La", 0.0531, 0.323, 0.649], ["La", 0.1388, 0.305, 0.752], ["La", 0.9934, 0.896, 0.9103], ["O", 0.4875, 0.5147, 0.9665], ["O", 0.633, 0.14, 0.9137], ["O", 0.0678, 0.4916, 0.911], ["O", 0.9944, 0.0501, 0.7372], ["O", 0.8584, 0.3127, 0.8725], ["O", 0.238, 0.4083, 0.6185], ["La", 0.8437, 0.311, 0.711], ["O", 0.4358, 0.5264, 0.6659], ["Sn", 0.0112, 0.169, 0.946], ["O", 0.1203, 0.4624, 0.8512], ["La", 0.3199, 0.8439, 0.8662], ["La", 0.3824, 0.6784, 0.6453], ["La", 0.9502, 0.5896, 0.6471], ["O", 0.1823, 0.25, 0.9186], ["O", 0.0162, 0.0054, 0.9611], ["O", 0.3865, 0.0664, 0.8838], ["O", 0.0814, 0.1079, 0.6681]]}, "structure_after_r2scan": {"lattice_angstrom": [[9.567, 5.524, 0.0], [-9.567, 5.524, 0.0], [0.0, 0.0, 48.229]], "sites_fractional": [["Ga", 0.0009, 0.4931, 0.5812], ["Ga", 0.164, 0.8308, 0.5846], ["Ga", 0.9991, 0.9937, 0.5831], ["Ga", 0.1735, 0.3361, 0.5834], ["Ga", 0.3312, 0.6653, 0.5731], ["Ga", 0.3339, 0.1675, 0.5846], ["Ga", 0.5017, 0.5012, 0.5737], ["Ga", 0.6576, 0.8255, 0.5828], ["Ga", 0.4945, 0.9941, 0.5848], ["Ga", 0.6695, 0.333, 0.5831], ["Ga", 0.834, 0.6639, 0.5812], ["Ga", 0.836, 0.1631, 0.584], ["N", 0.165, 0.6661, 0.5679], ["N", 0.3319, 0.9993, 0.5701], ["N", 0.1669, 0.1656, 0.5698], ["N", 0.335, 0.5004, 0.566], ["N", 0.4984, 0.8333, 0.5676], ["N", 0.5006, 0.3325, 0.5686], ["N", 0.6681, 0.6672, 0.567], ["N", 0.8288, 0.9924, 0.5699], ["N", 0.6653, 0.162, 0.5703], ["N", 0.8344, 0.4963, 0.5683], ["N", 0.0008, 0.8295, 0.5681], ["N", 0.0027, 0.3269, 0.5685], ["Ga", 0.1636, 0.6674, 0.5273], ["Ga", 0.333, 0.9996, 0.5295], ["Ga", 0.1665, 0.166, 0.5292], ["Ga", 0.3316, 0.498, 0.5257], ["Ga", 0.5025, 0.8366, 0.5272], ["Ga", 0.5, 0.3303, 0.5276], ["Ga", 0.6693, 0.6692, 0.5269], ["Ga", 0.8337, 0.9999, 0.5292], ["Ga", 0.6669, 0.1657, 0.5294], ["Ga", 0.833, 0.4992, 0.5283], ["Ga", 0.0008, 0.8334, 0.5284], ["Ga", 0.9999, 0.3315, 0.5285], ["N", 0.0, 0.5, 0.5146], ["N", 0.1667, 0.8333, 0.5146], ["N", 0.0, 0.0, 0.5146], ["N", 0.1667, 0.3333, 0.5146], ["N", 0.3333, 0.6667, 0.5146], ["N", 0.3333, 0.1667, 0.5146], ["N", 0.5, 0.5, 0.5146], ["N", 0.6667, 0.8333, 0.5146], ["N", 0.5, 0.0, 0.5146], ["N", 0.6667, 0.3333, 0.5146], ["N", 0.8333, 0.6667, 0.5146], ["N", 0.8333, 0.1667, 0.5146], ["Ga", 0.0, 0.5, 0.4741], ["Ga", 0.1667, 0.8333, 0.4741], ["Ga", 0.0, 0.0, 0.4741], ["Ga", 0.1667, 0.3333, 0.4741], ["Ga", 0.3333, 0.6667, 0.4741], ["Ga", 0.3333, 0.1667, 0.4741], ["Ga", 0.5, 0.5, 0.4741], ["Ga", 0.6667, 0.8333, 0.4741], ["Ga", 0.5, 0.0, 0.4741], ["Ga", 0.6667, 0.3333, 0.4741], ["Ga", 0.8333, 0.6667, 0.4741], ["Ga", 0.8333, 0.1667, 0.4741], ["N", 0.1667, 0.6667, 0.4608], ["N", 0.3333, 1.0, 0.4608], ["N", 0.1667, 0.1667, 0.4608], ["N", 0.3333, 0.5, 0.4608], ["N", 0.5, 0.8333, 0.4608], ["N", 0.5, 0.3333, 0.4608], ["N", 0.6667, 0.6667, 0.4608], ["N", 0.8333, 1.0, 0.4608], ["N", 0.6667, 0.1667, 0.4608], ["N", 0.8333, 0.5, 0.4608], ["N", 0.0, 0.8333, 0.4608], ["N", 1.0, 0.3333, 0.4608], ["Ga", 0.1667, 0.6667, 0.4202], ["Ga", 0.3333, 1.0, 0.4202], ["Ga", 0.1667, 0.1667, 0.4202], ["Ga", 0.3333, 0.5, 0.4202], ["Ga", 0.5, 0.8333, 0.4202], ["Ga", 0.5, 0.3333, 0.4202], ["Ga", 0.6667, 0.6667, 0.4202], ["Ga", 0.8333, 1.0, 0.4202], ["Ga", 0.6667, 0.1667, 0.4202], ["Ga", 0.8333, 0.5, 0.4202], ["Ga", 0.0, 0.8333, 0.4202], ["Ga", 1.0, 0.3333, 0.4202], ["N", 0.0, 0.5, 0.4069], ["N", 0.1667, 0.8333, 0.4069], ["N", 0.0, 0.0, 0.4069], ["N", 0.1667, 0.3333, 0.4069], ["N", 0.3333, 0.6667, 0.4069], ["N", 0.3333, 0.1667, 0.4069], ["N", 0.5, 0.5, 0.4069], ["N", 0.6667, 0.8333, 0.4069], ["N", 0.5, 0.0, 0.4069], ["N", 0.6667, 0.3333, 0.4069], ["N", 0.8333, 0.6667, 0.4069], ["N", 0.8333, 0.1667, 0.4069], ["Ga", 0.0, 0.5, 0.3664], ["Ga", 0.1667, 0.8333, 0.3664], ["Ga", 0.0, 0.0, 0.3664], ["Ga", 0.1667, 0.3333, 0.3664], ["Ga", 0.3333, 0.6667, 0.3664], ["Ga", 0.3333, 0.1667, 0.3664], ["Ga", 0.5, 0.5, 0.3664], ["Ga", 0.6667, 0.8333, 0.3664], ["Ga", 0.5, 0.0, 0.3664], ["Ga", 0.6667, 0.3333, 0.3664], ["Ga", 0.8333, 0.6667, 0.3664], ["Ga", 0.8333, 0.1667, 0.3664], ["N", 0.1667, 0.6667, 0.3531], ["N", 0.3333, 1.0, 0.3531], ["N", 0.1667, 0.1667, 0.3531], ["N", 0.3333, 0.5, 0.3531], ["N", 0.5, 0.8333, 0.3531], ["N", 0.5, 0.3333, 0.3531], ["N", 0.6667, 0.6667, 0.3531], ["N", 0.8333, 1.0, 0.3531], ["N", 0.6667, 0.1667, 0.3531], ["N", 0.8333, 0.5, 0.3531], ["N", 0.0, 0.8333, 0.3531], ["N", 1.0, 0.3333, 0.3531], ["H", 0.3333, 1.0, 0.3319], ["H", 0.1667, 0.1667, 0.3319], ["H", 0.3333, 0.5, 0.3319], ["H", 0.5, 0.8333, 0.3319], ["H", 0.6667, 0.6667, 0.3319], ["H", 0.6667, 0.1667, 0.3319], ["H", 0.8333, 0.5, 0.3319], ["H", 0.0, 0.8333, 0.3319], ["H", 1.0, 0.3333, 0.3319], ["Ga", 0.0058, 0.5139, 0.9987], ["Ga", 0.1731, 0.8377, 0.9966], ["Ga", 0.0004, 0.0036, 0.9993], ["Ga", 0.1664, 0.3394, 0.0042], ["Ga", 0.3319, 0.6678, 0.9977], ["Ga", 0.3342, 0.1707, 0.0015], ["Ga", 0.4972, 0.5028, 0.0035], ["Ga", 0.6693, 0.8335, 0.996], ["Ga", 0.5074, 0.9998, 0.9995], ["Ga", 0.6673, 0.3425, 0.9993], ["Ga", 0.8376, 0.6685, 0.0077], ["Ga", 0.8342, 0.1733, 0.0011], ["N", 0.1706, 0.6754, 0.0133], ["N", 0.3377, 0.0032, 0.0121], ["N", 0.1654, 0.1677, 0.0142], ["N", 0.3327, 0.5055, 0.0151], ["N", 0.5035, 0.8306, 0.0123], ["N", 0.5007, 0.3368, 0.0144], ["N", 0.67, 0.6698, 0.0135], ["N", 0.8329, 0.0022, 0.0124], ["N", 0.6679, 0.1742, 0.013], ["N", 0.8362, 0.5019, 0.0148], ["N", 0.0055, 0.8387, 0.012], ["N", 1.0, 0.3431, 0.0138], ["Ga", 0.1677, 0.668, 0.0531], ["Ga", 0.3341, 0.9996, 0.0529], ["Ga", 0.1665, 0.1664, 0.0543], ["Ga", 0.3329, 0.5019, 0.0547], ["Ga", 0.5002, 0.8322, 0.0527], ["Ga", 0.5004, 0.3332, 0.0543], ["Ga", 0.6658, 0.6681, 0.0545], ["Ga", 0.8325, 0.9996, 0.053], ["Ga", 0.6662, 0.1675, 0.0534], ["Ga", 0.8339, 0.4979, 0.0548], ["Ga", 0.0039, 0.8365, 0.0539], ["Ga", 0.9993, 0.3351, 0.054], ["N", 0.0, 0.5, 0.0671], ["N", 0.1667, 0.8333, 0.0671], ["N", 0.0, 0.0, 0.0671], ["N", 0.1667, 0.3333, 0.0671], ["N", 0.3333, 0.6667, 0.0671], ["N", 0.3333, 0.1667, 0.0671], ["N", 0.5, 0.5, 0.0671], ["N", 0.6667, 0.8333, 0.0671], ["N", 0.5, 0.0, 0.0671], ["N", 0.6667, 0.3333, 0.0671], ["N", 0.8333, 0.6667, 0.0671], ["N", 0.8333, 0.1667, 0.0671], ["Ga", 0.0, 0.5, 0.1077], ["Ga", 0.1667, 0.8333, 0.1077], ["Ga", 0.0, 0.0, 0.1077], ["Ga", 0.1667, 0.3333, 0.1077], ["Ga", 0.3333, 0.6667, 0.1077], ["Ga", 0.3333, 0.1667, 0.1077], ["Ga", 0.5, 0.5, 0.1077], ["Ga", 0.6667, 0.8333, 0.1077], ["Ga", 0.5, 0.0, 0.1077], ["Ga", 0.6667, 0.3333, 0.1077], ["Ga", 0.8333, 0.6667, 0.1077], ["Ga", 0.8333, 0.1667, 0.1077], ["N", 0.1667, 0.6667, 0.121], ["N", 0.3333, 1.0, 0.121], ["N", 0.1667, 0.1667, 0.121], ["N", 0.3333, 0.5, 0.121], ["N", 0.5, 0.8333, 0.121], ["N", 0.5, 0.3333, 0.121], ["N", 0.6667, 0.6667, 0.121], ["N", 0.8333, 1.0, 0.121], ["N", 0.6667, 0.1667, 0.121], ["N", 0.8333, 0.5, 0.121], ["N", 0.0, 0.8333, 0.121], ["N", 1.0, 0.3333, 0.121], ["Ga", 0.1667, 0.6667, 0.1616], ["Ga", 0.3333, 1.0, 0.1616], ["Ga", 0.1667, 0.1667, 0.1616], ["Ga", 0.3333, 0.5, 0.1616], ["Ga", 0.5, 0.8333, 0.1616], ["Ga", 0.5, 0.3333, 0.1616], ["Ga", 0.6667, 0.6667, 0.1616], ["Ga", 0.8333, 1.0, 0.1616], ["Ga", 0.6667, 0.1667, 0.1616], ["Ga", 0.8333, 0.5, 0.1616], ["Ga", 0.0, 0.8333, 0.1616], ["Ga", 1.0, 0.3333, 0.1616], ["N", 0.0, 0.5, 0.1748], ["N", 0.1667, 0.8333, 0.1748], ["N", 0.0, 0.0, 0.1748], ["N", 0.1667, 0.3333, 0.1748], ["N", 0.3333, 0.6667, 0.1748], ["N", 0.3333, 0.1667, 0.1748], ["N", 0.5, 0.5, 0.1748], ["N", 0.6667, 0.8333, 0.1748], ["N", 0.5, 0.0, 0.1748], ["N", 0.6667, 0.3333, 0.1748], ["N", 0.8333, 0.6667, 0.1748], ["N", 0.8333, 0.1667, 0.1748], ["Ga", 0.0, 0.5, 0.2154], ["Ga", 0.1667, 0.8333, 0.2154], ["Ga", 0.0, 0.0, 0.2154], ["Ga", 0.1667, 0.3333, 0.2154], ["Ga", 0.3333, 0.6667, 0.2154], ["Ga", 0.3333, 0.1667, 0.2154], ["Ga", 0.5, 0.5, 0.2154], ["Ga", 0.6667, 0.8333, 0.2154], ["Ga", 0.5, 0.0, 0.2154], ["Ga", 0.6667, 0.3333, 0.2154], ["Ga", 0.8333, 0.6667, 0.2154], ["Ga", 0.8333, 0.1667, 0.2154], ["N", 0.1667, 0.6667, 0.2287], ["N", 0.3333, 1.0, 0.2287], ["N", 0.1667, 0.1667, 0.2287], ["N", 0.3333, 0.5, 0.2287], ["N", 0.5, 0.8333, 0.2287], ["N", 0.5, 0.3333, 0.2287], ["N", 0.6667, 0.6667, 0.2287], ["N", 0.8333, 1.0, 0.2287], ["N", 0.6667, 0.1667, 0.2287], ["N", 0.8333, 0.5, 0.2287], ["N", 0.0, 0.8333, 0.2287], ["N", 1.0, 0.3333, 0.2287], ["H", 0.3333, 1.0, 0.2498], ["H", 0.1667, 0.1667, 0.2498], ["H", 0.3333, 0.5, 0.2498], ["H", 0.5, 0.8333, 0.2498], ["H", 0.6667, 0.6667, 0.2498], ["H", 0.6667, 0.1667, 0.2498], ["H", 0.8333, 0.5, 0.2498], ["H", 0.0, 0.8333, 0.2498], ["H", 1.0, 0.3333, 0.2498], ["O", 0.8504, 0.3693, 0.6648], ["O", 0.7535, 0.0964, 0.6904], ["La", 0.0618, 0.0241, 0.8321], ["La", 0.659, 0.1513, 0.6467], ["O", 0.6382, 0.7238, 0.7417], ["La", 0.6741, 0.5841, 0.9368], ["O", 0.1654, 0.335, 0.9658], ["O", 0.7644, 0.7504, 0.9022], ["O", 0.8433, 0.0391, 0.8306], ["O", 0.5463, 0.3069, 0.7822], ["O", 0.7928, 0.8742, 0.6939], ["La", 0.5329, 0.4094, 0.6485], ["O", 0.2478, 0.4944, 0.8027], ["O", 0.6023, 0.7686, 0.6189], ["O", 0.3506, 0.1887, 0.6222], ["O", 0.2864, 0.0946, 0.8051], ["O", 0.9955, 0.9647, 0.6201], ["O", 0.7402, 0.6018, 0.6725], ["O", 0.4764, 0.3973, 0.9156], ["La", 0.0812, 0.3434, 0.8825], ["O", 0.4001, 0.518, 0.872], ["O", 0.5301, 0.6063, 0.8183], ["O", 0.1059, 0.0238, 0.8785], ["O", 0.4841, 0.2369, 0.6824], ["O", 0.0886, 0.7445, 0.9027], ["La", 0.6122, 0.9249, 0.724], ["O", 0.1169, 0.8036, 0.8368], ["La", 0.1869, 0.7167, 0.7083], ["La", 0.8335, 0.6878, 0.7147], ["La", 0.6416, 0.2299, 0.8688], ["O", 0.1876, 0.8531, 0.9581], ["O", 0.8277, 0.6735, 0.8315], ["O", 0.1756, 0.273, 0.8437], ["La", 0.3752, 0.3354, 0.8024], ["Sn", 0.9309, 0.0815, 0.697], ["O", 0.5293, 0.8893, 0.7717], ["O", 0.9542, 0.5211, 0.8087], ["O", 0.8041, 0.648, 0.6182], ["La", 0.468, 0.0701, 0.7831], ["La", 0.6443, 0.943, 0.9241], ["O", 0.5229, 0.3477, 0.8487], ["O", 0.8437, 0.1633, 0.6221], ["Sn", 0.6386, 0.9609, 0.8352], ["La", 0.717, 0.7552, 0.7871], ["O", 0.1546, 0.816, 0.6223], ["La", 0.7774, 0.4188, 0.7702], ["La", 0.6447, 0.584, 0.8622], ["O", 0.0579, 0.8032, 0.6842], ["O", 0.7625, 0.4707, 0.8936], ["La", 0.8323, 0.365, 0.9323], ["Sn", 0.9955, 0.7217, 0.8018], ["La", 0.9943, 0.3169, 0.8126], ["Sn", 0.336, 0.351, 0.9456], ["Sn", 0.177, 0.6812, 0.9361], ["Sn", 0.4826, 0.2435, 0.7244], ["La", 0.7935, 0.818, 0.6457], ["La", 0.306, 0.7015, 0.7791], ["La", 0.3294, 0.2525, 0.8771], ["O", 0.3433, 0.313, 0.7372], ["La", 0.4103, 0.0569, 0.9343], ["O", 0.9951, 0.5608, 0.9624], ["La", 0.9662, 0.5801, 0.8624], ["O", 0.8549, 0.1928, 0.9631], ["O", 0.5362, 0.9973, 0.9625], ["O", 0.2879, 0.5823, 0.7385], ["O", 0.9603, 0.5647, 0.724], ["O", 0.5886, 0.9601, 0.8741], ["O", 0.4265, 0.793, 0.8295], ["O", 0.625, 0.1825, 0.7385], ["O", 0.2997, 0.6445, 0.961], ["O", 0.0243, 0.4916, 0.6177], ["O", 0.4881, 0.9606, 0.6222], ["La", 0.1864, 0.0109, 0.6496], ["O", 0.6209, 0.12, 0.8224], ["O", 0.1622, 0.7978, 0.7743], ["O", 0.8955, 0.1223, 0.9106], ["O", 0.4397, 0.8138, 0.6925], ["O", 0.3418, 0.0497, 0.7381], ["O", 0.6895, 0.8114, 0.9589], ["O", 0.9669, 0.8905, 0.7928], ["O", 0.3615, 0.8298, 0.915], ["O", 0.0241, 0.2977, 0.7025], ["O", 0.6571, 0.3311, 0.6208], ["O", 0.9286, 0.3187, 0.7679], ["Sn", 0.3511, 0.5845, 0.8386], ["O", 0.8352, 0.6479, 0.7706], ["La", 0.1424, 0.0276, 0.76], ["La", 0.4629, 0.5446, 0.7155], ["O", 0.1282, 0.2088, 0.7862], ["O", 0.1691, 0.598, 0.6693], ["O", 0.6437, 0.4454, 0.7264], ["O", 0.685, 0.3962, 0.9628], ["O", 0.3394, 0.1898, 0.9633], ["La", 0.0566, 0.3421, 0.6492], ["La", 0.1245, 0.3296, 0.7462], ["La", 0.9993, 0.8933, 0.9135], ["O", 0.4802, 0.5135, 0.9659], ["O", 0.642, 0.1607, 0.9155], ["O", 0.076, 0.4904, 0.9148], ["O", 0.9855, 0.0653, 0.7351], ["O", 0.8919, 0.3324, 0.8594], ["O", 0.2341, 0.3961, 0.6186], ["La", 0.8297, 0.3349, 0.7096], ["O", 0.4431, 0.5497, 0.6687], ["Sn", 0.0076, 0.1751, 0.9446], ["O", 0.1736, 0.5635, 0.8554], ["La", 0.3075, 0.8568, 0.8694], ["La", 0.3905, 0.7127, 0.6484], ["La", 0.9561, 0.6064, 0.6475], ["O", 0.1807, 0.2422, 0.9183], ["O", 0.007, 0.01, 0.9606], ["O", 0.3978, 0.0842, 0.8846], ["O", 0.0638, 0.1179, 0.6674]]}, "definitions": "The barrier for holes is the channel's valence edge less the insulator's, and that for electrons is the insulator's conduction edge less the channel's. By our own rule, the glass's valence edge passes over one filled level for every 20 anions, which in oxides usually puts it 0.2 to 0.7 eV under the highest, and with nitrogen can put it further. Its conduction edge passes over up to as many empty levels that are spread over fewer than ten atoms.", "run_times": ["r²SCAN and HSE06 on the channel's crystal (4 atoms): 11 s on 16 vCPUs (Intel Xeon).", "melt, quench and vibrations of the glass with PET-MAD, 6 runs (91 atoms): 1,310 to 1,636 s each on 4 vCPUs (AMD EPYC).", "r²SCAN relaxation of the glass in the DFT code, 6 runs (91 atoms): 396 to 929 s each on 16 vCPUs (Intel Xeon).", "levels of the glass in the DFT code, once with HSE06 and twice with dielectric-dependent PBE0, 6 runs (91 atoms): 290 to 1,377 s each on 16 vCPUs (Intel Xeon).", "melt and quench of the insulator on the channel with PET-MAD, 10 runs (281 atoms): 1,137 to 1,614 s each on 16 vCPUs (AMD EPYC).", "r²SCAN relaxation of the stack in the DFT code, 10 runs (371 atoms): 678 to 2,433 s each on 16 vCPUs (AMD EPYC, Intel Xeon)."]}